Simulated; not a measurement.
{"formula": "RbNaTl2Br4", "space_group": "P2/m", "property": "relaxed structure and formation energy", "method": {"name": "r²SCAN+rVV10", "program": "our DFT code"}, "notes": ["A learned potential took the relaxation's first steps, and DFT finished it. No distortion of lower symmetry was looked for, except any that an order of spins or orbitals brings, so the crystal may be unstable against one.", "The values with spin–orbit coupling rest on a further run, with no atom moved. All the others leave it out. In our tests on six compounds, our DFT code and VASP differed by 0.01 eV per atom on average in the coupling's effect on the formation energy.", "The hull is built from a list of measured and predicted phases of these elements, in the same method. Most of those were relaxed by a learned potential and then loosely by DFT, which in a few left the potential's cell as it was.", "Without spin–orbit coupling, which lowers free atoms of Tl, Pb, Bi and Po, the cohesive energy is too high.", "A label such as Tl1 counts that element's sites, in the structure's order.", "The formation energy is relative to bcc Rb, bcc Na, hcp Tl and solid Br₂.", "Our list of phases has no other structure of this formula, so none was compared.", "Without spin–orbit coupling, the gap in r²SCAN+rVV10 of a halide of Tl or Pb is typically about 10% too narrow.", "With spin–orbit coupling a gap in r²SCAN+rVV10 is usually too narrow, so it needn't be nearer the real one than the gap without."], "structure": {"cell": {"a": 7.959, "b": 4.568, "c": 8.065, "beta": 108.9}, "sites": [["Rb", "1a", 0, 0, 0], ["Na", "1e", 0.5, 0.5, 0], ["Tl", "1f", 0, 0.5, 0.5], ["Tl", "1g", 0.5, 0, 0.5], ["Br", "2m", 0.2727, 0, 0.769], ["Br", "2n", 0.2671, 0.5, 0.2404]], "relaxed_in": "r²SCAN+rVV10", "before_relaxation": {"source": "a calculated one from the Alexandria database", "space_group": "P2/m", "cell": {"a": 8.154, "b": 4.703, "c": 8.181, "beta": 109.26}, "sites": [["Rb", "1a", 0, 0, 0], ["Na", "1e", 0.5, 0.5, 0], ["Tl", "1f", 0, 0.5, 0.5], ["Tl", "1g", 0.5, 0, 0.5], ["Br", "2m", 0.2697, 0, 0.7657], ["Br", "2n", 0.2676, 0.5, 0.2403]]}}, "values": {"formation_energy_eV_per_atom": -1.373, "energy_above_hull_meV_per_atom": 50, "cohesive_energy_eV_per_atom": 2.95, "band_gap_eV": 3.22, "gap_is_direct": true, "least_direct_gap_eV": 3.22, "density_g_per_cm3": 5.01, "volume_Å3_per_atom": 34.67, "magnetic_order": "none", "formation_energy_with_spin_orbit_eV_per_atom": -1.329, "band_gap_with_spin_orbit_eV": 2.97, "least_direct_gap_with_spin_orbit_eV": 3.01, "dimensions_of_bonding": 3, "is_polar": false, "nearest_neighbours_Å": {"Na–Br": 3.09, "Tl–Br": 3.24, "Rb–Br": 3.29}, "neighbours": {"Rb": "6 Br at 3.29 Å [RbBr₆ octahedron, angles 85 to 95°]", "Na": "6 Br (2 at 3.09 and 4 at 3.13 Å) [NaBr₆ octahedron, angles 86 to 94°]", "Tl1": "6 Br (4 at 3.40 and 2 at 3.43 Å) [TlBr₆ octahedron, angles 84 to 96°]", "Tl2": "6 Br at 3.24 Å [TlBr₆ octahedron, angles 84 to 96°]", "Br1": "2 Na at 3.13 Å, 3 Tl (1 at 3.24 and 2 at 3.40 Å) and 1 Rb at 3.29 Å", "Br2": "1 Na at 3.09 Å, 3 Tl (2 at 3.24 and 1 at 3.43 Å) and 2 Rb at 3.29 Å"}, "lowest_mixture_of_other_formulas": [{"formula": "TlBr", "space_group": "Pm-3m", "share_of_atoms": 0.5, "formation_energy_eV_per_atom": -0.954, "structure_is_from": "the Materials Project"}, {"formula": "NaBr", "space_group": "Fm-3m", "share_of_atoms": 0.25, "formation_energy_eV_per_atom": -1.8, "structure_is_from": "the Materials Project"}, {"formula": "RbBr", "space_group": "Pm-3m", "share_of_atoms": 0.25, "formation_energy_eV_per_atom": -1.985, "structure_is_from": "the Materials Project"}], "energy_above_that_mixture_meV_per_atom": 50}, "notes_on_the_results": {"notes": ["Through its 6 Br, Na shares edges with 2 Na and 6 Tl, and corners with 6 Tl. Through its 6 Br, Tl1 shares edges with 2 Na and 6 Tl, and corners with 6 Na. Through its 6 Br, Tl2 shares edges with 4 Na and 6 Tl. That count leaves out Rb.", "The RbBr in the mixture lies 3 meV per atom below its usual form, which is in space group Fm-3m (COD 9009737).", "No moments survive from a start with parallel spins.", "The band gap is direct, at the zone-boundary point k = (0, 0, 0.5). The conduction bands are as low at the zone-boundary point k = (0.5, 0.5, −0.5), to within 0.01 eV. Here k is in the reciprocal axes of the conventional cell."], "on_the_method": {"known_error": "On compounds with a large volume per atom in our tests, it missed measured formation enthalpies by 0.06 eV per atom and volumes by 1.7% on average. Its competing phases and elements may have used any of our builds. Put on one zero, their energies agreed within 0.13 meV per atom in nine of ten, but about one magnetic run in fifty ended in another state."}}, "run_times": {"relaxation_and_ground_state": ["The learned potential PET-MAD, first guess at the structure, which DFT may not use (8 atoms): 17 s on 4 vCPUs (Intel Xeon).", "Our DFT code, r²SCAN+rVV10 single point, 2 runs (8 atoms, 32 k-points): 8 s and 12 s (spin-polarised) on 4 vCPUs (Intel Xeon).", "Our DFT code, r²SCAN+rVV10 relaxation (8 atoms, 32 k-points, 5 steps): 17 s on 4 vCPUs (Intel Xeon).", "Our DFT code, r²SCAN+rVV10 relaxation (8 atoms, 128 k-points, 2 steps): 8 s on 16 vCPUs (Intel Xeon).", "Our DFT code, r²SCAN+rVV10 single point with band energies (8 atoms, 32 k-points, bands at 96 k-points): 4 s on 16 vCPUs (Intel Xeon).", "Our DFT code, r²SCAN+rVV10 single point with band energies (8 atoms, 32 k-points, bands at 34 k-points): 8 s on 4 vCPUs (Intel Xeon).", "Our DFT code, r²SCAN+rVV10+SOC single point with band energies, 2 runs (8 atoms, 32 k-points): 10 s (bands at 12 k-points) and 12 s (with a search for the band edges over many further k-points) on 16 vCPUs (Intel Xeon).", "Together these used 13 vCPU-minutes."]}}